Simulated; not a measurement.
{"formula": "AgCu2F6", "space_group": "C2/m", "property": "magnetic ordering temperature, exchange couplings and magnons", "method": {"name": "r²SCAN+U (U = 3 eV on Cu) fit to collinear orders' energies, with a classical Monte Carlo", "program": "The DFT code and UppASD 6.0.2", "known_error": "Our tests had too few crystals with such spins to give its error."}, "notes": ["The couplings are from the energies of collinear orders, with the relaxed crystal held. 24 runs were made, in cells of up to 36 atoms. The k-meshes have 24 to 36 points.", "The Curie–Weiss temperature is much rougher than an ordering temperature, and can have the wrong sign where couplings compete.", "With the same couplings, quantum spins S would have mean-field and Curie–Weiss temperatures (S + 1)/S times as large as these classical ones.", "With a U the couplings and magnons may still be too strong. Classical spins order too low, which can hide that in the temperature.", "The remaining notes are on the crystal's structure and ground state.", "r²SCAN+U can choose the wrong magnetic order, or give one to a crystal that really has none.", "Where Cu is beyond divalent, the gap and the moments can be false: r²SCAN with a U gave both to LaCuO₃, whose films are paramagnetic metals (Wang et al., arXiv:2504.07369, 2025).", "With a U, an order of the d orbitals can distort a crystal far more than it really does."], "caution": "The crystal's structure or ground state is in some doubt; see the notes after the results.", "values": {"neel_temperature_K": null}, "structure": {"cell": {"a": 5.717, "b": 8.528, "c": 4.704, "beta": 90.84}, "sites": [["Ag", "2a", 0, 0, 0], ["Cu", "4h", 0, 0.3312, 0.5], ["F", "4i", 0.3774, 0, 0.7222], ["F", "8j", 0.1446, 0.1755, 0.2693]], "relaxed_in": "r²SCAN+U (U = 3 eV on Cu)", "starting_structure": "a calculated one from the Alexandria database"}, "ground_state": {"method": "r²SCAN+U", "program": "dft", "energy_above_hull_meV_per_atom": 21, "magnetic_order": "antiferromagnetic"}, "notes_on_the_results": {"notes": ["Without a U, this fit gave KCuF₃ five times its measured temperature, so with spins on Cu none of the figures below is given as a value.", "They are fitted to E = −Σ J e·e over pairs of unit vectors, so a positive J favours parallel spins. There are 16 couplings, out to 6.4 Å, which take in those of longer bonds. Of the couplings, 8 are too small to tell from none, and taken as none. The fit has no separate term for one bond within that reach. The fit misses the energies by 0.51 meV per spin, where those energies span 32 meV per spin. With only 7 of the couplings it misses by 0.77, so the others may be standing in for something else, and the results are rough. The spins are Ag 1.0 and Cu 1.0 μB, by the orders' net moments. Divalent silver is like divalent copper, for which KCuF₃ came out over four times too warm, and it has hardly been tested here.", "The chief couplings in meV, each with the first atom's number of such neighbours and how their spins lie: Cu–Cu +1.2 (1 at 2.88 Å, parallel), −0.23 (4 at 5.13 Å, opposed), +0.7 (2 at 5.52 Å, parallel), −0.6 (2 at 5.64 Å, opposed); Ag–Cu −9.1 (4 at 3.68 Å, opposed), +2.6 (4 at 3.95 Å, parallel), +0.34 (4 at 4.00 Å, parallel); Ag–Ag −1.3 (2 at 4.70 Å, parallel).", "All of one atom's couplings add up to: Ag +45.6, Cu +28.7 meV. In such a sum each counts as positive where it favours this order. In the model, parallel spins lie 26 meV per spin above this order, with the structure held.", "In the model this order is stable against every small turn, so no spiral, canting or other order lies lower.", "In a classical Monte Carlo (UppASD) it orders at 93 K, against 136 K in mean field. The Curie–Weiss temperature is −66 K.", "Magnons, by UppASD's linear spin-wave theory without anisotropy: their band is 91 meV wide, and long waves travel at 20 km/s in the fastest direction and 11 in the slowest.", "The remaining notes are on the crystal's structure and ground state.", "The crystal's relaxation began in space group P-31m with 9 atoms in the primitive cell, and didn't keep that symmetry.", "The crystal has moments on Ag, which has no U, and in our tests on such compounds the gap in r²SCAN+U was typically a third of HSE06's."]}, "run_times": {"this_property": ["r²SCAN+U single point, 5 runs (18 atoms, 36 k-points, spin-polarised): 14 to 33 s each on 4 vCPUs (AMD EPYC), summing to 1.8 min.", "r²SCAN+U single point, 19 runs (36 atoms, spin-polarised): from 12 s (3×3×3 k-mesh) to 34 s (24 k-points) on 16 vCPUs (AMD EPYC), summing to 5.8 min.", "UppASD, classical Heisenberg Monte Carlo temperature scan with the model's ground state and spin waves (6 spins and 44 couplings per cell, supercells of some thousands of spins): 15 s on 16 vCPUs (Intel Xeon).", "Together these used 1.7 vCPU-hours."]}}